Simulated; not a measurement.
{"formula": "CeRu2Si2", "space_group": "I4/mmm", "property": "a first look at the mean thermal expansion and, from orthorhombic up, each axis's", "method": {"name": "quasi-harmonic phonons in a learned potential, starting from the crystal as relaxed in r²SCAN", "program": "the learned potential PET-OMat", "settings": {"potential": "PET-OMat"}, "run_in": "PET-OMat", "by_quantity": ["bulk modulus: PET-OMat, Reuss's bound at 300 K, on a structure that the potential relaxed and DFT didn't", "Grüneisen parameter: PET-OMat, quasi-harmonic to first order, on a structure that the potential relaxed and DFT didn't, at 300 K", "heat capacity: PET-OMat, quasi-harmonic to first order, at constant pressure, on a structure that the potential relaxed and DFT didn't, at 300 K", "linear thermal expansion: PET-OMat, quasi-harmonic to first order, on a structure that the potential relaxed and DFT didn't, at 300 K; a mean over directions", "mean linear thermal expansion: PET-OMat, quasi-harmonic to first order, on a structure that the potential relaxed and DFT didn't; a mean over directions"], "in_general": "The potential, not DFT, relaxes the crystal, whose phonons are calculated with it pulled and pushed. Grüneisen's relation gives the expansion, at the volume of 0 K. A potential's phonons can change erratically with strain. Which axis expands most is often wrong. The potential gives the forces and stresses. Our own scripts relax the crystal and take its compliance and force constants by finite differences, phonopy interpolates those, and the scripts sum over the modes.", "caveats": ["This first-order formula was chosen here over the full quasi-harmonic one because it matched measured expansions better, and this crystal may have been among those compared."]}, "caution": "Some of these results are doubtful; see the notes after them.", "structure": {"cell": {"a": 4.201, "c": 9.72}, "sites": [["Ce", "2a", 0, 0, 0], ["Ru", "4d", 0, 0.5, 0.25], ["Si", "4e", 0, 0, 0.3644]], "relaxed_in": "r²SCAN", "starting_structure": "a measured one from the Crystallography Open Database"}, "values": {"mean_linear_thermal_expansion_at_300_K_by_a_learned_potential_in_10⁻⁶/K": 6.3, "mean_linear_thermal_expansion_from_300_to_1000_K_by_a_learned_potential_in_10⁻⁶/K": 6.9, "mean_Grüneisen_parameter_at_300_K_by_a_learned_potential": 1.18, "thermal_pressure_coefficient_at_300_K_by_a_learned_potential_in_MPa/K": 2.54, "Reuss_bulk_modulus_at_300_K_by_a_learned_potential_in_GPa": "132.3 (and 134.4 at 0 K without vibrations)", "heat_capacity_at_constant_pressure_at_300_K_by_a_learned_potential_in_J/(K·mol_of_atoms)": 22.5, "thermal_expansion_along_a_at_300_K_by_a_learned_potential_in_10⁻⁶/K": 6.9, "thermal_expansion_along_b_at_300_K_by_a_learned_potential_in_10⁻⁶/K": 6.9, "thermal_expansion_along_c_at_300_K_by_a_learned_potential_in_10⁻⁶/K": 5.3}, "notes_on_the_results": {"notes": ["Thermal expansion, quasi-harmonic to first order, in the learned potential PET-OMat, which learned PBE. The potential itself relaxed the crystal, to 17.15 Å³ per atom, and every value here is for that structure, which DFT didn't relax. The phonons are on a dense mesh, with the crystal pulled and pushed a little. The axes are those of its cell in I4/mmm, with a = 4.20 and c = 9.72 Å. The values along them are very unsure: the length of our pulls alone can part two equivalent directions by 10 × 10⁻⁶/K, as it did when hcp Zr was treated as orthorhombic. It leaves out electrons, spins, defects, melting and other changes of phase, and any anharmonicity beyond the modes' shift with strain. PET-OMat takes no spins as input, and learned mostly from parallel ones.", "At 300 K the mean linear coefficient is 6.3 × 10⁻⁶/K: 6.9 across c and 5.3 along c. The mean coefficient is 3.5 at 100 K, 5.6 at 200 K, 6.7 at 400 K, 6.8 at 500 K, 7.0 at 700 K, 7.1 at 1000 K and 7.1 at 1300 K, and averages 6.9 from 300 to 1000 K. The modes and the stiffness are kept as at 0 K, so a real crystal's coefficient usually rises further when hot.", "At 300 K the coefficient is the mean Grüneisen parameter, 1.18, times the heat capacity, 2.16 J/(K cm³), over three times the bulk modulus, 133.4 GPa by Reuss's bound, all at the volume that zero-point motion gives at 0 K. The first two multiply to the thermal pressure coefficient, by which the pressure rises at fixed volume: 2.54 MPa/K.", "The lowest third of the modes, at 96 cm⁻¹ on average and with 58% of their kinetic energy on Ce, have a Grüneisen parameter of 1.11, and add 2.2 × 10⁻⁶/K to the mean coefficient. For the middle third (202 cm⁻¹, 72% on Ru) those are 1.04 and 1.9, and for the highest (360 cm⁻¹, 87% on Si) 1.42 and 2.2.", "If the cell were held, the thermal pressure would grow by 2.89 across c and 2.14 along c, in MPa/K. The compliances that turn that into strain, at the volume of 0 K, are S₁₁ + S₁₂ = 3.47, S₁₃ = −1.47 and S₃₃ = 6.46 per TPa.", "Zero-point motion changes the static crystal's volume by +0.35%, and warming to 300 K by a further +0.37%. That takes the bulk modulus from the static crystal's 134.4 GPa to 132.3. The heat capacity at 300 K is 22.3 J/(K·mol of atoms) at constant volume, and 22.5 at constant pressure."], "on_the_method": {"caveats": ["The phonons are on a dense mesh, with the crystal pulled and pushed a little. The axes are those of its cell in I4/mmm, with a = 4.20 and c = 9.72 Å. The values along them are very unsure: the length of our pulls alone can part two equivalent directions by 10 × 10⁻⁶/K, as it did when hcp Zr was treated as orthorhombic. It leaves out electrons, spins, defects, melting and other changes of phase, and any anharmonicity beyond the modes' shift with strain."]}}, "run_times": {"this_calculation": ["The learned potential PET-OMat, relaxation (5 atoms): 16 s on 4 vCPUs (AMD EPYC).", "The learned potential PET-OMat, relaxation, and quasi-harmonic phonons in supercells (5-atom unit cell): 65 s on 4 vCPUs (AMD EPYC).", "Together these used 5.4 vCPU-minutes."]}}